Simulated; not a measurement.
{"formula": "CuMg30NiO32", "space_group": "P4/mmm", "property": "magnetic ground state among collinear orders", "method": {"name": "r²SCAN+U (U = 3 eV on Cu and 2.4 eV on Ni)", "program": "dft", "known_error": "On oxides and halides with a U in our tests, it told rightly whether a magnet has a net moment or is an antiferromagnet in 158 of 184, missed measured ordered moments by 0.3 μB on average, and gave an order to 10 of 11 that really have none. Its competing phases and elements may have used any of our builds. Put on one zero, their energies agreed within 0.13 meV per atom in nine of ten, but about one magnetic run in fifty ended in another state."}, "notes": ["The moments are spins alone, and a site's is that within a sphere whose radius is about 0.4 of its atom's shortest bond.", "A label such as O1 counts that element's sites, in the structure's order.", "In our tests on ten oxides and oxychlorides of divalent Cu, the gap in r²SCAN with a U missed measured ones by 0.4 eV on average, and was from 1.0 too narrow to 0.4 too wide.", "Where Cu is beyond divalent, the gap and the moments can be false: r²SCAN with a U gave both to LaCuO₃, whose films are paramagnetic metals (Wang et al., arXiv:2504.07369, 2025)."], "caution": "Some of these results are doubtful; see the notes after them.", "structure": {"cell": {"a": 8.425, "c": 8.376}, "sites": [["Cu", "1a", 0, 0, 0], ["Mg", "1b", 0, 0, 0.5], ["Mg", "1d", 0.5, 0.5, 0.5], ["Mg", "2e", 0, 0.5, 0.5], ["Mg", "2f", 0, 0.5, 0], ["Mg", "4j", 0.2501, 0.2501, 0], ["Mg", "4k", 0.2499, 0.2499, 0.5], ["Mg", "8s", 0.2509, 0, 0.2481], ["Mg", "8t", 0.2506, 0.5, 0.2493], ["Ni", "1c", 0.5, 0.5, 0], ["O", "2g", 0, 0, 0.2428], ["O", "2h", 0.5, 0.5, 0.2517], ["O", "4i", 0, 0.5, 0.2511], ["O", "4l", 0.257, 0, 0], ["O", "4m", 0.2479, 0, 0.5], ["O", "4n", 0.2495, 0.5, 0], ["O", "4o", 0.2499, 0.5, 0.5], ["O", "8r", 0.2498, 0.2498, 0.2498]], "relaxed_in": "r²SCAN+U (U = 3 eV on Cu and 2.4 eV on Ni)", "starting_structure": "a calculated one from the Materials Project"}, "values": {"magnetic_order": "ferrimagnetic", "kind_of_order_is_decided_in_this_method": false, "net_moment_μB_per_formula_unit": 1.0, "magnetisation_T": 0.02, "site_moments_μB": {"Cu": -0.72, "Ni": 1.69, "O1": -0.08, "O2": 0.04, "O6": 0.04}, "list_of_orders": [{"order": "spins opposed in all of the Cu–Ni pairs at 5.96 Å and all of the Cu–Cu pairs at 8.38 Å", "energy_meV_per_magnetic_atom": -0.2}, {"order": "the ground state's order (spins opposed in all of the Cu–Ni pairs at 5.96 Å and none of the Cu–Cu pairs at 8.38 Å)", "energy_meV_per_magnetic_atom": -0.2}, {"order": "spins opposed in half of the Cu–Ni pairs at 5.96 Å and all of the Cu–Cu pairs at 8.38 Å", "energy_meV_per_magnetic_atom": -0.1}, {"order": "parallel spins", "energy_meV_per_magnetic_atom": 0}]}, "ground_state": {"method": "r²SCAN+U", "program": "dft", "energy_above_hull_meV_per_atom": 7}, "notes_on_the_results": {"notes": ["By their coarse meshes of k-points, the list's energies can be several meV off.", "The lowest orders that were compared lie within 1 meV per magnetic atom of each other, so in this method the crystal would order only below about 10 K, if at all, unless other pairs of spins couple more strongly.", "The magnetic order is undecided, since the lowest states are too close to rank with confidence. One of them has opposed spins and no net moment, and the values are for another. Spins are opposed in all of the Cu–Ni pairs at 5.96 Å and in none of the Cu–Cu pairs at 8.38 Å.", "This is the lowest state found from seven collinear starts. The list's distances and energies, per Cu or Ni atom, are from rougher runs with fewer k-points, on the structure relaxed from parallel spins. With the full k-points, and relaxed only where that promised a gain, this state lies 0.2 meV per Cu or Ni atom below parallel spins. Relaxing this order promised next to no gain, so its structure is the one to which the parallel start relaxed. In the rougher runs, an opposed order at −0.2 meV per Cu or Ni atom has a gap in r²SCAN+U that is 0.13 eV narrower than parallel spins'. The list leaves out further states, from −0.1 up.", "The electrons with a U may settle in several states, and this is the lowest that a search found in this cell."]}}